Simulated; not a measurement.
{"formula": "Rb2ReClF5", "space_group": "I4mm", "property": "magnetic ground state among collinear orders", "method": {"name": "r²SCAN", "program": "dft", "known_error": "On insulators without a U in our tests, it told rightly whether a magnet has a net moment or is an antiferromagnet in 124 of 135, missed measured ordered moments by 0.4 μB on average, and gave an order to 9 of 22 that really have none. Its competing phases and elements may have used any of our builds. Put on one zero, their energies agreed within 0.13 meV per atom in nine of ten, but about one magnetic run in fifty ended in another state."}, "notes": ["The moments are spins alone, and a site's is that within a sphere whose radius is about 0.4 of its atom's shortest bond. That holds only a third to three quarters of a 4d or 5d ion's spin.", "A label such as F1 counts that element's sites, in the structure's order.", "The values with spin–orbit coupling rest on a further run, with no atom moved and the spins started along c. All the others leave it out.", "With spin–orbit coupling a gap in r²SCAN is usually too narrow, so it needn't be nearer the real one than the gap without.", "The magnetic orders were compared without spin–orbit coupling, which is strong on Re, and can change which is lowest."], "caution": "Some of these results are doubtful; see the notes after them.", "structure": {"cell": {"a": 6.535, "c": 8.417}, "sites": [["Rb", "4b", 0, 0.5, 0], ["Re", "2a", 0, 0, 0.2416], ["Cl", "2a", 0, 0, 0.9627], ["F", "2a", 0, 0, 0.4736], ["F", "8c", 0.2122, 0.2122, 0.2461]], "relaxed_in": "r²SCAN", "starting_structure": "a calculated one from the Alexandria database"}, "values": {"magnetic_order": "antiferromagnetic", "kind_of_order_is_decided_in_this_method": true, "net_moment_μB_per_formula_unit": 0.0, "site_moments_μB": {"Re": [1.43, -1.43], "Cl": [0.05, -0.05], "F1": [0.07, -0.07], "F2": [0.08, -0.08]}, "with_spin_orbit": {"sizes_of_spin_moments_μB": {"Re": 1.4}}, "without_it_on_the_same_k_points": {"sizes_of_spin_moments_μB": {"Re": 1.43}}, "list_of_orders": [{"order": "the ground state's order (spins opposed in all of the Re–Re pairs at 6.25 Å and none at 6.54 Å)", "energy_meV_per_magnetic_atom": -1.7}, {"order": "spins opposed in half of the Re–Re pairs at 6.25 Å and all at 6.54 Å", "energy_meV_per_magnetic_atom": -1.0}, {"order": "spins opposed in half of the Re–Re pairs at 6.25 Å and half at 6.54 Å", "energy_meV_per_magnetic_atom": -0.9}, {"order": "parallel spins", "energy_meV_per_magnetic_atom": 0}]}, "ground_state": {"method": "r²SCAN", "program": "dft", "energy_above_hull_meV_per_atom": 40}, "notes_on_the_results": {"notes": ["By their coarse meshes of k-points, the list's energies can be several meV off.", "Spins are opposed in all of the Re–Re pairs at 6.25 Å and in none at 6.54 Å. The spins form alternating (001) layers, 4.2 Å apart. With its spins parallel, the net moment is 3.00 μB per formula unit, which counts the spin outside the spheres too.", "This is the lowest state found from five collinear starts. The list's distances and energies, per Re, are from rougher runs with fewer k-points, on the structure relaxed from parallel spins. With the full k-points, and relaxed only where that promised a gain, this state lies 1.7 meV per Re below parallel spins. Relaxing this order promised next to no gain, so its structure is the one to which the parallel start relaxed. The list leaves out the state without moments, which lies at +1835.", "Without a U, the gap in r²SCAN of a compound with moments on an open d shell can be several times too narrow."]}}